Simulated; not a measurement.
{"formula": "K2VCl4F2", "space_group": "C2/m", "property": "effective masses", "method": {"name": "r²SCAN+U+rVV10 without spin–orbit coupling or phonons, as the bare bands' conductivity masses, averaged over each edge's carriers at 300 K", "program": "The DFT code and BoltzTraP2 26.3.1"}, "notes": ["A carrier's mass is the harmonic mean over directions.", "The distance to the next band is the least at one k-point, among the states within 0.1 eV of the edge.", "The masses are averaged over magnetic domains.", "The moments are held in their order, which a real crystal may have lost at 300 K. Another order, even of nearly the same energy, can halve or double a heavy mass.", "Values are capped at 50 mₑ. A heavier mass is only rough, and the interpolation's noise can make it far too light.", "These masses can depend strongly on the U, and with the same U two codes differed by a quarter in one of our tests. Real carriers in such a crystal may hop as small polarons, which are left out.", "The remaining notes are on the crystal's structure and ground state.", "In our tests on five chlorides and bromides, the gap in r²SCAN with a U was up to 1.5 eV too narrow. We have tested no fluoride, whose gap may be several eV too narrow.", "r²SCAN+U+rVV10 can choose the wrong magnetic order, or give one to a crystal that really has none.", "A U can give moments to a compound with one d electron that really has none, as it does the metal SrVO₃, and VO₂, whose ions really pair."], "caution": "Some of these results are doubtful; see the notes after them.", "structure": {"cell": {"a": 10.839, "b": 6.927, "c": 6.856, "beta": 129.04}, "sites": [["K", "4i", 0.2509, 0, 0.7885], ["V", "2a", 0, 0, 0], ["Cl", "8j", 0.0263, 0.2401, 0.2664], ["F", "4i", 0.2084, 0, 0.1664]], "relaxed_in": "r²SCAN+U+rVV10 (U = 1 eV on V)", "starting_structure": "a calculated one, made by putting other elements into a structure from the Materials Project or the Crystallography Open Database and relaxing it with the learned potential PET-OMat"}, "values": {"electron_mass_mₑ": 17, "electron_masses_by_direction_mₑ": {"at 18° from the normal to the bc plane": 14, "along b": 19, "at 18° from c": 20}, "electron_density_of_states_mass_mₑ": 11, "effective_density_of_conduction_states_at_300_K_per_cm3": 9.5e+20, "distance_to_the_next_conduction_band_of_its_spin_eV": 0.0, "hole_mass_mₑ": 8.8, "hole_masses_by_direction_mₑ": {"along b": 5.3, "along c": 7.2, "normal to the bc plane": "over 50"}, "hole_density_of_states_mass_mₑ": 10, "effective_density_of_valence_states_at_300_K_per_cm3": 7.9e+20, "distance_to_the_next_valence_band_of_its_spin_eV": 0.05}, "ground_state": {"method": "r²SCAN+U+rVV10", "program": "dft", "energy_above_hull_meV_per_atom": 0, "magnetic_order": "antiferromagnetic"}, "notes_on_the_results": {"notes": ["Holes: 5.27 mₑ along b, 7.17 along c and 84 normal to the bc plane, with a harmonic mean of 8.80. Their density-of-states mass, with all bands and valleys, is 9.98 mₑ. At the edge's own wavevector, the next band of its spin lies 0.44 eV lower. Among the states within 0.1 eV of the edge, that vertical distance falls to about 0.05 eV.", "The gap of these bands, 1.72 eV, is well under HSE06's, 3.02, but HSE06 can overstate the gaps of such compounds, so either may be the nearer.", "The magnetic cell is twice as large as the crystal's primitive cell. That folds the bands, so the next band can be the same one, brought from another wavevector."], "on_the_method": {"known_error": "We have no test on magnets or on bands as narrow as its electrons' and holes', whose masses depend strongly on the functional and the U, and whose real carriers often hop as small polarons."}}, "run_times": {"this_property": ["r²SCAN+U+rVV10 single point with band energies, 5 runs (18 atoms, 96 k-points, spin-polarised): from 29 s (bands at 7 k-points) to 94 s (bands at 320 k-points) on 16 vCPUs (Intel Xeon), summing to 4.7 min.", "BoltzTraP2, band interpolation and Boltzmann transport (18 atoms, 10 bands, 350 irreducible k-points): 6 s on 4 vCPUs (AMD EPYC).", "Together these used 76 vCPU-minutes."]}}